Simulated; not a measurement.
{"defect": "interstitial Ga", "place": "1.4 Å into the amorphous Al₂O₃ from interface 2, amorphous InGaZnO₄ over amorphous Al₂O₃", "stack": "amorphous Al₂O₃ on amorphous InGaZnO₄", "series": ["interstitial Ga in a stack of amorphous Al₂O₃ on amorphous InGaZnO₄, by its depth at interface 2, amorphous InGaZnO₄ over amorphous Al₂O₃"], "model": "The clean cell has 270 atoms and is 11.0 × 11.0 Å in the plane. It repeats 14 Å of amorphous InGaZnO₄ and 11 Å of amorphous Al₂O₃, with no vacuum. The periodic stack has 14 Å of amorphous InGaZnO₄ and 11 Å of amorphous Al₂O₃, with two abrupt interfaces and no hydrogen. Both glasses were melted and quenched together, with walls to keep their cations from mixing, on the learned potential NEP89, and then annealed on the learned potential PET-MAD, while a restraint kept the layers from polarising along the normal. This one was chosen from 8 that r²SCAN relaxed, by their energies, gaps, built-in fields and odd coordinations. r²SCAN aged it by keeping whichever of 630 local disturbances lowered it, and relaxed its atoms and its period at a fixed area. The disorder of so small a cell leaves a built-in field of about 0.4 V/nm in the amorphous InGaZnO₄, in r²SCAN. It is one model of many possible local structures.", "method": "Plane-wave PAW DFT in our DFT code, with waves that fade out about a cutoff of 510 eV and end at 561, the one k-point (¼, ¼, ¼) and 0.01 eV of Gaussian smearing. The meta-GGA r²SCAN and the screened hybrid HSE06 each relaxed all the atoms, at a fixed lattice. The learned potential PET-MAD, which knows no charge, relaxed 134 starts near this site and proposed 32 forms. Rough neutral single points, and then the relaxed states' orbitals, suggested which charges could be stable with the Fermi level between about -0.1 and 4.2 eV on HSE06's scale below. No charge past ±4 was tried, nor past ±2 in a cell that differs from the clean one only by an O atom or an added H. r²SCAN relaxed the likeliest forms, and some that were built by rule, with the charge +3, +2, +1 or 0. In each charge that it held, it also relaxed any new form among the lowest two that another learned potential found from those forms and 32 or more distortions. That search had two rounds, whose starts and forms are counted together, repeats included. The second had more and other distortions, and handed up to twice as many forms to r²SCAN. In the end, in the model of the images, one Gaussian and its dipole were replaced, unless that gave a lower energy, by three Gaussian charges of either sign, at the defect's centre and 4 Å above and below it, which add up to its own and are fitted to the far atoms' potential. The forms were then ranked again. HSE06 relaxed the lowest of them and further starts, with the charge +3, +2 or +1. Each charge's lowest state was then solved again, in every functional, with a free spin and a search for lower electronic states. A charge counts only if it stays at the defect. Its periodic images are removed by this study's own solution of Komsa and Pasquarello's model, with a Gaussian charge and a fitted dipole between layers of calculated permittivity, lined up at the far atoms. As a check, HSE06 relaxed each state again in a cell of twice the area, without that search. A layer's band edges are calculated apart, in the same functional on a k-mesh, and lined up by the potential at its inner atoms. They are the bulk material's, and lack a thin layer's confinement, though a monolayer's are those of the lone sheet. A crystal's have r²SCAN's shift from spin–orbit coupling, which nothing else has, and a glass's lie in the tails of its bands. No energy has vibrations or temperature.", "known_errors": "Against 10 measured levels of dangling bonds at Si and SiC under SiO₂, HSE06 was 0.58 eV off on average (28% of the gap). That failed our check, as it did no better between like cases than predicting no change. On Si its +1/0 levels were on average 0.31 eV too low (28%), and its 0/−1 levels 0.13 eV too high (12%). On SiC those of a C adatom over a second-layer C, which may not be the measured centre, were 2.01 eV too high (62%). Against 46 measured levels of main-group defects in bulk crystals, placed in the middle of such stacks' channels, HSE06 gave a value for 43, and was 0.13 eV off on average (7% of the gap). That missed our marks, but beat predicting no change between like cases. Against 24 measured levels of transition metals placed likewise, HSE06 was 0.18 eV off on average (13% of the gap). That passed our check. Against 9 measured levels in insulators, which are less surely assigned, HSE06 gave a value for 7, and was 0.54 eV off on average (8% of the insulator's calculated gap), mostly too low. That missed our marks, but beat predicting no change between like cases. Against 36 measured valence offsets at insulators, HSE06 was 0.73 eV off on average (36% of their size), mostly too low. That missed our marks, but beat predicting no change between like cases. HSE06's isotropic hyperfine couplings were a median of 22% from 9 measured ones. That missed our marks, but beat predicting no change between like cases. This stack's HSE06 barrier for holes from amorphous InGaZnO₄ into amorphous Al₂O₃, as a mean over its interfaces, is 1.21 eV (127%) under one laboratory's measurement, and has the opposite sign, so which side's band edge is the higher is probably wrong here. A 4×4 k-mesh moved r²SCAN's formation energies of seven defects by up to 0.03 eV (about 1%) in a stack on Si that is 12 Å wide, and a Si vacancy's by 0.18 eV (about 5%) in one of 11 Å. The search for forms had one round unless the method says two, and it can miss a lower one, above all in a glass. After one round, a harder search put some charge over 0.1 eV lower in r²SCAN in 18 of 70 random defects, by 0.55 eV on average (19% of those formation energies) and up to 1.3. After two, a third round did so in 8 of 50 others, by 0.47 eV on average (23% of those formation energies) and up to 1.0. A state with fewer than two unpaired electrons had our DFT code's light search for lower electronic states, and its standard one lowered none of 180 such states. In 139 defects, VASP's r²SCAN levels on the same structures differed by 0.02 eV on average (0.8% of the first layer's HSE06 gap).", "notes": ["The defect may have further levels in its own layer's wider gap, since a charge whose orbital lies in the bands of amorphous InGaZnO₄ can't be kept on it here.", "In HSE06 the valence band of amorphous Al₂O₃ reaches into the gap of amorphous InGaZnO₄, to 0.18 eV, so a level or a Fermi level under that lies in that band.", "At a level outside the gap of amorphous InGaZnO₄, one of the two charges would in time give its carrier to those bands. It stays at the defect here, since this thin cell's gap is wider or its own atoms hold it.", "In the cell of twice the area, the stack rearranged far from the defect in charge +1, so that gives no check."], "conventions": "Edges, levels and orbitals count from each functional's own valence edge of amorphous InGaZnO₄, where that layer comes nearest to the defect. A formation energy has the Fermi level there, and exchanges atoms with α-Ga. A solid element has its r²SCAN structure, a dense k-mesh, and no spin unless it's Cr, Mn, Fe, Co or Ni. A hybrid's energy for a metal is a doubtful zero, as the program often warned there of an unstable state, and its search lowered Co and Ni by 0.1 to 0.3 eV an atom. Atoms keep their numbers in the clean stack. The near atoms' places count from the defect's centre, with z across the layers. Each is at its periodic image nearest that, so a bond may cross the cell's edge. An IAO charge is an atom's charge in our DFT code's intrinsic atomic orbitals. A distortion includes any shift of whole layers against each other, which so small a cell can exaggerate.", "band_edges_eV": {"HSE06": {"amorphous InGaZnO₄": {"valence": 0.0, "conduction": 2.62}, "amorphous Al₂O₃": {"valence": 0.18, "conduction": 5.62}}, "HISS": {"amorphous InGaZnO₄": {"valence": 0.0, "conduction": 3.55}, "amorphous Al₂O₃": {"valence": 0.11, "conduction": 6.62}}, "TASK": {"amorphous InGaZnO₄": {"valence": 0.0, "conduction": 2.47}, "amorphous Al₂O₃": {"valence": 0.08, "conduction": 6.2}}, "r²SCAN": {"amorphous InGaZnO₄": {"valence": 0.0, "conduction": 1.51}, "amorphous Al₂O₃": {"valence": 0.15, "conduction": 4.52}}}, "lowest held charges as the Fermi level rises through the gap of amorphous InGaZnO₄": {"HSE06": ["+3"], "HISS": ["+3"], "TASK": ["+3"], "r²SCAN": ["+3"]}, "charge_transition_levels": [{"charges": "+3/+2", "eV": {"HSE06": 3.62, "HISS": 4.25, "TASK": 3.15, "r²SCAN": 2.75}, "against amorphous InGaZnO₄": {"over the conduction edge": ["HSE06", "HISS", "TASK", "r²SCAN"]}, "in_HSE06": {"both_charges_can_be_the_lowest": false, "mass_weighted_distortion_angstrom_root_u": 16.7, "note": "The two charges differ in their bonds, so the distortion and any relaxation energy include that rebonding, which may have a barrier.", "from the edges of amorphous InGaZnO₄, eV": {"over_valence": 3.62, "under_conduction": -1.0}, "from the edges of amorphous Al₂O₃, eV": {"over_valence": 3.44, "under_conduction": 1.99}, "at the fixed atoms of charge +2": {"vertical_level_eV": 1.09, "relaxation_energy_eV": 2.53}, "eV in a cell of twice the area": 3.64}}, {"charges": "+3/+1", "eV": {"HSE06": 3.02, "HISS": 3.6, "TASK": 2.54, "r²SCAN": 2.18}, "against amorphous InGaZnO₄": {"over the conduction edge": ["HSE06", "HISS", "TASK", "r²SCAN"]}, "in_HSE06": {"both_charges_can_be_the_lowest": true, "note": "The two charges differ in their bonds, so the distortion and any relaxation energy include that rebonding, which may have a barrier.", "from the edges of amorphous InGaZnO₄, eV": {"over_valence": 3.02, "under_conduction": -0.4}, "from the edges of amorphous Al₂O₃, eV": {"over_valence": 2.84, "under_conduction": 2.6}}}, {"charges": "+2/+1", "eV": {"HSE06": 2.42, "HISS": 2.95, "TASK": 1.92, "r²SCAN": 1.6}, "against amorphous InGaZnO₄": {"in the gap": ["HSE06", "HISS", "TASK"], "over the conduction edge": ["r²SCAN"]}, "in_HSE06": {"both_charges_can_be_the_lowest": false, "note": "The two charges differ in their bonds, so the distortion and any relaxation energy include that rebonding, which may have a barrier.", "from the edges of amorphous InGaZnO₄, eV": {"over_valence": 2.42, "under_conduction": 0.21}, "from the edges of amorphous Al₂O₃, eV": {"over_valence": 2.24, "under_conduction": 3.2}, "at the fixed atoms of charge +1": {"vertical_level_eV": 0.88, "relaxation_energy_eV": 1.53}}}], "U = E(q+1) + E(q−1) − 2E(q), in eV, by q": {"+2": {"HSE06": -1.21, "HISS": -1.29, "TASK": -1.24, "r²SCAN": -1.15}}, "charge_states": [{"charge": "+3", "formation_energy_eV": {"HSE06": -8.33, "HISS": -10.09, "r²SCAN": -5.91}, "in_HSE06": {"net_spin_moment_mu_B": 0, "atoms": [{"atom": "Ga271", "bonds_angstrom": {"O123": 1.873, "O118": 1.88, "O209": 1.906, "O69": 2.04, "O73": 2.215}, "iao_charge": 1.12}, {"atom": "Ga9", "bonds_angstrom": {"O128": 1.826, "O93": 1.832, "O89": 1.956, "O97": 1.963}, "bond_angles_degrees": [96.0, 96.3, 104.3, 109.2, 109.9, 139.7], "iao_charge": 1.07, "iao_charge_in_the_clean_stack": 1.07}, {"atom": "O92", "bonds_angstrom": {"Al187": 1.762, "Al143": 1.788, "Zn46": 2.136}, "bond_angles_degrees": [105.3, 122.6, 124.4], "iao_charge": -0.96, "iao_charge_in_the_clean_stack": -0.93}, {"atom": "In22", "bonds_angstrom": {"O203": 2.066, "O231": 2.066, "O64": 2.123, "O131": 2.137, "O77": 2.323}, "iao_charge": 1.24, "iao_charge_in_the_clean_stack": 1.23}, {"atom": "O65", "bonds_angstrom": {"Ga19": 1.823, "Zn46": 1.991, "In35": 2.297}, "bond_angles_degrees": [97.0, 118.3, 136.0], "iao_charge": -0.99, "iao_charge_in_the_clean_stack": -0.95}, {"atom": "In37", "bonds_angstrom": {"O203": 2.08, "O261": 2.098, "O242": 2.122, "O68": 2.208, "O218": 2.4}, "iao_charge": 1.21, "iao_charge_in_the_clean_stack": 1.18}, {"atom": "O100", "bonds_angstrom": {"Ga15": 1.802, "Zn45": 2.041, "Zn57": 2.054}, "bond_angles_degrees": [99.6, 105.7, 136.3], "iao_charge": -1.05, "iao_charge_in_the_clean_stack": -1.0}, {"atom": "In39", "bonds_angstrom": {"O102": 2.063, "O70": 2.099, "O218": 2.109, "O261": 2.208, "O117": 2.217}, "iao_charge": 1.25, "iao_charge_in_the_clean_stack": 1.25}], "new_bonds_angstrom": {"In21–O72": 2.35, "In37–O218": 2.4, "In39–O117": 2.22, "Zn46–O77": 2.15, "O69–Ga271": 2.04, "O73–Ga271": 2.21, "O118–Ga271": 1.88, "O123–Ga271": 1.87, "Al166–O236": 2.03, "O209–Ga271": 1.91}, "broken_bonds_angstrom": {"Ga9–O92": 2.44, "In22–O65": 3.18, "In37–O100": 2.98, "In39–O72": 3.25, "Zn46–O136": 2.89, "O118–Al143": 3.01, "O123–Al142": 2.51, "Al150–O236": 2.91}, "largest_move_of_a_host_atom_angstrom": {"within 5 Å": 0.92, "beyond": 0.71}, "included_correction_for_periodic_images_eV": 0.87, "near_atoms_angstrom": {"Ga271": [0.57, 0.15, -0.24], "O69": [-1.09, -0.44, 0.79], "O123": [-0.25, 0.25, -1.92], "O118": [1.27, -1.58, 0.03], "O209": [0.65, 1.98, 0.27], "Al170": [-2.1, -1.73, 0.05], "In27": [0.29, -1.9, 1.97], "O73": [2.68, 0.67, -0.68], "O257": [1.53, -0.3, 2.5], "Al148": [-1.21, 2.7, 0.7], "O269": [-1.82, -1.81, -1.64], "O80": [-0.75, 2.04, 2.37], "Al162": [-2.14, -0.05, -2.45], "Al191": [1.86, -2.29, -1.48], "In32": [1.43, 1.85, 2.42], "Al166": [2.24, 2.37, -0.92], "Al175": [0.72, -0.28, -3.36], "O97": [-3.9, -2.14, -0.03], "O89": [4.5, -1.14, 0.82], "O93": [-4.14, -0.23, 2.42], "Al143": [3.71, -3.19, 0.75], "Ga9": [-4.83, -1.74, 1.65], "O128": [-4.26, -2.9, 2.94], "Al187": [-4.48, -3.95, -0.34], "Ga19": [3.45, -3.65, 3.86], "In35": [2.15, 4.17, 4.75], "O92": [5.32, -3.93, 0.95], "O65": [3.34, -5.41, 3.39], "Zn45": [-4.52, -2.86, 4.89], "Ga15": [-2.86, -5.39, 4.46], "O77": [-4.46, 4.91, 3.81], "O100": [-3.25, -4.2, 5.75], "Zn46": [5.06, -5.49, 2.38], "O231": [3.97, 3.76, 5.63], "Zn57": [-2.2, -2.94, 6.98], "O131": [4.85, -3.82, 5.05], "O203": [-4.29, 4.43, 7.16], "In22": [5.39, 5.25, 5.8], "O68": [-1.25, 4.94, 8.1], "O242": [-3.53, -3.23, 8.47], "O64": [4.41, -4.79, 7.42], "In37": [-3.29, -5.34, 8.51], "O218": [-2.36, -4.74, 10.64], "O261": [-4.88, -5.35, 9.88], "O117": [-3.18, -4.68, -11.84], "O102": [-3.49, 3.66, 12.61], "In39": [-3.92, -5.47, 11.86], "O70": [-5.33, -3.92, 12.04]}}, "change of HSE06's formation energy in a cell of twice the area, eV": -0.06}, {"charge": "+2", "formation_energy_eV": {"HSE06": -4.71, "HISS": -5.84, "r²SCAN": -3.15}, "in_HSE06": {"net_spin_moment_mu_B": 1, "atoms": [{"atom": "Ga271", "bonds_angstrom": {"O123": 1.891, "O69": 1.95, "O209": 1.958}, "bond_angles_degrees": [97.2, 103.0, 106.6], "iao_charge": 0.82}, {"atom": "In27", "bonds_angstrom": {"O116": 2.076, "O257": 2.092, "O118": 2.134, "O198": 2.331, "O252": 2.382}, "iao_charge": 1.22, "iao_charge_in_the_clean_stack": 1.25}, {"atom": "O69", "bonds_angstrom": {"Al170": 1.787, "Ga271": 1.95, "In26": 2.232}, "bond_angles_degrees": [113.6, 113.8, 132.1], "iao_charge": -0.81, "iao_charge_in_the_clean_stack": -0.86}, {"atom": "O82", "bonds_angstrom": {"Al172": 1.883, "Al153": 1.98, "Al171": 2.019, "Al176": 2.054}, "bond_angles_degrees": [87.9, 90.7, 92.4, 93.4, 96.8, 176.4], "iao_charge": -0.87, "iao_charge_in_the_clean_stack": -0.87}, {"atom": "Al149", "bonds_angstrom": {"O105": 1.73, "O204": 1.754, "O130": 1.766, "O134": 1.788}, "bond_angles_degrees": [91.2, 99.3, 107.6, 116.6, 118.8, 121.7], "iao_charge": 1.31, "iao_charge_in_the_clean_stack": 1.29}], "new_bonds_angstrom": {"O69–Ga271": 1.95, "O82–Al176": 2.05, "O123–Ga271": 1.89, "O209–Ga271": 1.96}, "broken_bonds_angstrom": {"In27–O69": 2.52, "O82–Al149": 2.63}, "largest_move_of_a_host_atom_angstrom": {"within 5 Å": 0.39, "beyond": 0.3}, "hirshfeld_spins": {"Ga271": 0.41, "O69": 0.09, "O118": 0.07, "O123": 0.07}, "hyperfine_couplings_MHz": [{"atom": "Ga271", "isotope": "Ga-69", "isotropic": 4648.0, "principal_values": [4574.2, 4579.9, 4789.9]}, {"atom": "In27", "isotope": "In-115", "isotropic": 147.0, "principal_values": [141.2, 142.9, 157.0]}, {"atom": "O69", "isotope": "O-17", "isotropic": -123.3, "principal_values": [-152.6, -108.9, -108.4]}, {"atom": "O118", "isotope": "O-17", "isotropic": -79.1, "principal_values": [-101.3, -68.3, -67.7]}], "localised_orbitals": [{"eV": 1.69, "spin": "up", "filling": 1.0, "share_on_the_near_atoms": 0.88, "largest_shares": {"Ga271": 0.4, "O69": 0.1, "O118": 0.09, "O123": 0.07}}, {"eV": 3.51, "spin": "down", "filling": 0.0, "share_on_the_near_atoms": 0.53, "largest_shares": {"Ga271": 0.22, "O69": 0.06, "O118": 0.05, "O123": 0.04}}], "included_correction_for_periodic_images_eV": 0.41, "near_atoms_angstrom": {"Ga271": [0.29, 0.13, -0.24], "O69": [-1.28, -0.43, 0.78], "O123": [-0.32, 0.49, -2.0], "O209": [0.54, 1.99, 0.32], "In27": [0.36, -1.97, 1.91], "Al170": [-2.19, -1.77, 0.03], "O73": [2.71, 0.72, -0.72], "O269": [-1.77, -1.7, -1.64], "O118": [1.81, -2.34, 0.38], "O257": [1.54, -0.36, 2.54], "Al148": [-1.31, 2.7, 0.73], "Al166": [1.99, 2.29, -0.72], "O80": [-0.84, 2.01, 2.39], "In32": [1.33, 1.77, 2.49], "Al162": [-2.22, -0.01, -2.51], "Al191": [1.89, -2.41, -1.4], "Al175": [0.72, -0.28, -3.32], "In26": [-2.3, 0.46, 2.56], "O252": [-1.6, -3.05, 1.08], "O198": [-1.26, -1.24, 3.42], "O116": [0.87, -3.63, 3.04], "Al176": [-1.16, -1.37, -5.84], "O82": [-1.55, -1.43, -7.86], "Al153": [0.25, -0.64, -8.14], "Al171": [-3.42, -2.12, -7.6], "Al172": [-0.86, -3.15, -8.16], "O134": [-3.77, -1.81, -9.43], "O204": [-1.25, -3.06, -9.92], "O105": [-1.6, -0.12, -10.61], "Al149": [-2.26, -1.7, -10.38], "O130": [-2.33, -1.97, -12.12]}}, "change of HSE06's formation energy in a cell of twice the area, eV": -0.04}, {"charge": "+1", "formation_energy_eV": {"HSE06": -2.29, "HISS": -2.89, "r²SCAN": -1.55}, "in_HSE06": {"net_spin_moment_mu_B": 0, "atoms": [{"atom": "Ga271", "bonds_angstrom": {"O123": 1.91, "O69": 1.931, "O209": 2.022, "In27": 2.621}, "bond_angles_degrees": [83.7, 92.9, 101.7, 105.9, 118.2, 146.0], "iao_charge": 0.67}, {"atom": "In27", "bonds_angstrom": {"O116": 2.099, "O257": 2.107, "O118": 2.111, "Ga271": 2.621}, "bond_angles_degrees": [81.8, 91.8, 94.4, 100.0, 100.4, 167.7], "iao_charge": 0.99, "iao_charge_in_the_clean_stack": 1.25}, {"atom": "O69", "bonds_angstrom": {"Al170": 1.743, "Ga271": 1.931, "In26": 2.108}, "bond_angles_degrees": [105.2, 122.3, 122.7], "iao_charge": -0.86, "iao_charge_in_the_clean_stack": -0.86}, {"atom": "O82", "bonds_angstrom": {"Al172": 1.88, "Al153": 1.968, "Al171": 2.008, "Al176": 2.11}, "bond_angles_degrees": [87.3, 90.9, 92.5, 92.8, 96.1, 176.6], "iao_charge": -0.87, "iao_charge_in_the_clean_stack": -0.87}, {"atom": "Al149", "bonds_angstrom": {"O105": 1.731, "O204": 1.754, "O130": 1.766, "O134": 1.789}, "bond_angles_degrees": [90.6, 99.2, 107.8, 116.3, 118.6, 122.6], "iao_charge": 1.31, "iao_charge_in_the_clean_stack": 1.29}, {"atom": "O123", "bonds_angstrom": {"Al175": 1.831, "Ga271": 1.91, "Al162": 2.034}, "bond_angles_degrees": [103.3, 114.8, 123.9], "iao_charge": -0.8, "iao_charge_in_the_clean_stack": -0.89}, {"atom": "Al142", "bonds_angstrom": {"O111": 1.815, "O207": 1.828, "O197": 1.865, "O139": 1.882}, "bond_angles_degrees": [83.2, 98.1, 104.7, 112.5, 113.0, 140.9], "iao_charge": 1.35, "iao_charge_in_the_clean_stack": 1.33}], "new_bonds_angstrom": {"In27–Ga271": 2.62, "O69–Ga271": 1.93, "O82–Al176": 2.11, "O123–Ga271": 1.91, "O209–Ga271": 2.02}, "broken_bonds_angstrom": {"In27–O69": 3.08, "O82–Al149": 2.62, "O123–Al142": 2.34}, "largest_move_of_a_host_atom_angstrom": {"within 5 Å": 0.69, "beyond": 0.28}, "localised_orbitals": [{"eV": 1.39, "spin": "both", "filling": 1.0, "share_on_the_near_atoms": 0.86, "largest_shares": {"Ga271": 0.28, "O69": 0.15, "In27": 0.15, "O118": 0.09}}], "included_correction_for_periodic_images_eV": 0.11, "near_atoms_angstrom": {"Ga271": [0.0, 0.0, 0.0], "O123": [-0.33, 0.34, -1.85], "O69": [-1.79, -0.25, 0.67], "O209": [0.47, 1.93, 0.38], "In27": [0.62, -1.8, 1.8], "O73": [2.73, 0.69, -0.76], "Al170": [-2.3, -1.8, 0.06], "Al166": [1.91, 2.19, -0.66], "O269": [-1.87, -1.77, -1.62], "Al148": [-1.34, 2.7, 0.76], "O118": [2.04, -2.34, 0.34], "O80": [-0.88, 2.0, 2.43], "Al175": [0.71, -0.32, -3.21], "Al162": [-2.22, -0.05, -2.47], "In32": [1.3, 1.71, 2.55], "O257": [1.75, -0.41, 2.91], "Al191": [1.98, -2.48, -1.42], "In26": [-2.41, 0.47, 2.55], "O197": [-1.46, 3.16, -0.99], "O139": [1.31, 2.52, -2.26], "Al142": [-0.55, 2.57, -2.51], "O207": [-1.91, 1.6, -3.26], "O116": [0.91, -3.53, 2.96], "O111": [-0.17, 4.09, -3.43], "Al176": [-1.15, -1.4, -5.8], "O82": [-1.54, -1.45, -7.88], "Al153": [0.24, -0.66, -8.13], "Al171": [-3.41, -2.14, -7.61], "Al172": [-0.85, -3.17, -8.17], "O134": [-3.77, -1.84, -9.44], "O204": [-1.23, -3.08, -9.93], "O105": [-1.62, -0.13, -10.63], "Al149": [-2.25, -1.72, -10.38], "O130": [-2.32, -1.99, -12.13]}}, "higher_forms_without_the_electronic_search": {"r²SCAN": [{"eV_higher": 0.52, "net_spin_moment_mu_B": 0, "new_bonds_angstrom": {"In27–Ga271": 2.64, "O69–Ga271": 1.95, "O86–Al185": 1.99, "O118–Al160": 1.95, "O123–Ga271": 1.87, "O124–Al144": 1.91, "O209–Ga271": 2.02}, "broken_bonds_angstrom": {"Ga9–O92": 2.55, "In27–O69": 2.97, "In27–O118": 2.99, "O89–Al143": 2.83, "O123–Al142": 2.68, "O124–Al152": 2.64}}]}}], "charges_tried_and_not_held": {"r²SCAN": {"0": "an electron lay in the stack's own empty states, wholly or in part"}}, "agreement_of_the_functionals": {"formation_energies_of_one_sign": "3 of 3"}, "run_times": ["r²SCAN relaxation in our DFT code (270 atoms): 71 s on 16 vCPUs (AMD EPYC).", "search of the defect's forms with the learned potential PET-MAD, 2 runs (271 atoms): 698 to 819 s each on 16 vCPUs (AMD EPYC).", "r²SCAN single point with a search for lower states in our DFT code (270 atoms): 135 s on 16 vCPUs (AMD EPYC).", "r²SCAN rough single points on the proposed forms in our DFT code, 5 runs (271 atoms): 151 to 160 s each on 16 vCPUs (AMD EPYC 9755).", "r²SCAN relaxation in our DFT code, 23 runs (270 to 271 atoms): 14 to 32 s each on one H100.", "relaxations with a learned potential, and not DFT, 6 runs (271 atoms): 11 to 25 s each on one shared H100.", "r²SCAN single point with a search for lower states in our DFT code, 3 runs (271 atoms): 13 to 16 s each on one H100.", "HSE06 relaxation in our DFT code (270 atoms): 19 s on one H200.", "HSE06 single point with a search for lower states in our DFT code (270 atoms): 35 s on one H200.", "HSE06 relaxation in our DFT code, 6 runs (271 to 541 atoms): 19 to 88 s each on one H100.", "HSE06 single point with a search for lower states in our DFT code, 5 runs (271 atoms): 37 to 54 s each on one H100.", "HISS single point with a search for lower states in our DFT code, 4 runs (270 to 271 atoms): 52 to 63 s each on one H100.", "TASK single point with a search for lower states in our DFT code, 3 runs (271 atoms): 12 to 15 s each on one H100.", "TASK single point with a search for lower states in our DFT code (270 atoms): 129 s on 16 vCPUs (AMD EPYC).", "HSE06 relaxation in our DFT code (540 atoms): 555 s on 60 vCPUs (Intel Xeon)."]}